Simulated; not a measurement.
{"formula": "Rb2CuHCl6", "space_group": "I4/mmm", "property": "refractive index and optical absorption", "method": {"name": "r²SCAN+rVV10 by independent particles, moved to HSE06's gap, without excitons, local fields, phonons or spin–orbit coupling", "program": "dft", "known_error": "In our tests on 54 crystals with direct gaps over 1.2 eV, it missed the refractive index measured below the gap by 3% on average, while Abbe numbers were about a quarter too high, and absorption near the edge was often only half the measured."}, "notes": ["The onsets share the error of HSE06's gap. In our one test on a compound with trivalent Cu, Ag or Au, the mixed-valent AgO, HSE06's gap was a few tenths of an eV narrower than the measured one, though it often overstates other metals' gaps between d levels.", "Coordinates of k are in the reciprocal axes of the conventional cell."], "caution": "Some of these results are doubtful; see the notes after them.", "structure": {"cell": {"a": 7.263, "c": 9.14}, "sites": [["Rb", "4d", 0, 0.5, 0.25], ["Cu", "2a", 0, 0, 0], ["H", "2b", 0, 0, 0.5], ["Cl", "4e", 0, 0, 0.3291], ["Cl", "8h", 0.2113, 0.2113, 0]], "relaxed_in": "r²SCAN+rVV10", "starting_structure": "a calculated one from the Alexandria database"}, "values": {"refractive_index_at_long_wavelengths": 2.09, "electronic_permittivity": 4.36, "refractive_index_at_589_nm": 3.0, "refractive_index_at_589_nm_by_polarisation": {"across c": 3.38, "along c": 2.02}, "birefringence_at_long_wavelengths": 0.422, "birefringence_at_589_nm": 1.358, "abbe_number": null, "onset_of_direct_absorption_at_1_per_μm_eV": 1.93, "onset_above_band_gap_eV": 0.12, "onset_of_direct_absorption_at_10_per_μm_eV": 2.15, "direct_absorption_at_589_nm_per_μm": 5.1, "efficiency_of_an_ideal_solar_cell_0.5_μm_thick_by_direct_absorption_percent": 23.1}, "ground_state": {"method": "r²SCAN+rVV10", "program": "dft", "energy_above_hull_meV_per_atom": 3, "magnetic_order": "none"}, "notes_on_the_results": {"notes": ["Every transition is moved up by 0.89 eV, which makes the least direct gap 1.82 eV, as in HSE06. That is also its band gap, to within 0.02 eV.", "The transition across r²SCAN+rVV10's least direct gap, at the zone-boundary point k = (0.5, 0.5, 0), is forbidden or nearly so: its Kane energy 2|p|²/m is under 0.01 eV. No transition at that point up to 3.0 eV higher has a mean Kane energy of 1 eV.", "The polarisations' onsets lie close together: their spread, from where one reaches 1 per μm to where all do, is 0.07 eV.", "Up to 9 eV, the mean ε₂, smoothed by 0.1 eV, has peaks of 8.5 at 2.6 eV, 4.6 at 4.9 eV and 4.9 at 7.7 eV.", "Light of 589 nm lies above the direct gap, so the index there is the real part of a complex one, which we haven't tested and which can change fast with the wavelength. The mean index doesn't rise from 656 nm to 486, where it is 2.60 and 2.59, so it has no Abbe number.", "Sunlight (AM1.5G) offers 19.3 mA/cm² above the band gap of 1.81 eV, of which a film 500 nm thick on a mirror, with no reflection at its front, absorbs 16.6. With only the radiative loss of a perfect absorber with that gap, a film's efficiency would be 23.1%.", "If this gap lies between the filled and the empty d levels of Cu, HSE06 may overstate it, since in pyrite it sets such levels over 1 eV farther apart than GW does (Zhang and Jiang, 2021, Front. Chem. 9, 747972). The onsets would then be too high, and the index too low.", "In hindsight, the test on AgO probably shows no error of HSE06's.", "The remaining notes are on the crystal's structure and ground state.", "At its size, the gap in r²SCAN+rVV10 is typically 20 to 40% too narrow, by our tests, and can be under half the real one."]}, "run_times": {"this_property": ["HSE06 single point with band energies (10 atoms, 75 k-points, bands at 4 k-points): 21 s on 16 vCPUs (Intel Xeon).", "r²SCAN+rVV10 single point with independent-particle optics (10 atoms, 5×5×5 k-mesh, 85 bands, k·p interpolation between the k-points): 55 s on 4 vCPUs (Intel Xeon).", "r²SCAN+rVV10 single point with independent-particle optics (10 atoms, 5×5×5 k-mesh, 1 k-point for the optics, 16 empty bands): 30 s on 4 vCPUs (Intel Xeon).", "Together these used 11 vCPU-minutes."]}}